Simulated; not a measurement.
{"formula": "PbLuCuSe3", "space_group": "Cmcm", "property": "electronic permittivity and Born charges", "method": {"name": "HSE06 perturbation theory, with the ions held, on the structure from r²SCAN", "program": "dft", "known_error": "In our tests of HSE06 on 19 crystals without moments, the electronic permittivity was typically 2% from the measured one, and at worst 35% too low."}, "notes": ["The indices and the reflectance, at normal incidence, hold well below the gap and above the vibrations, and the polarisability is by Clausius and Mossotti's relation. A single permittivity is a mean over directions, and the single index and the reflectance follow from the mean electronic permittivity. The principal indices are listed lowest first, and the birefringence is their spread.", "Tensors have x along a and y in the plane of a and b, and a Born tensor is that of the atom at its site's listed position, with a row for each direction of the field. An element's sites are numbered in the structure's order.", "The structure's stability wasn't tested in HSE06.", "The values leave out spin–orbit coupling.", "The remaining notes are on the crystal's structure and ground state.", "r²SCAN puts Cu's and Ag's filled d levels too high, so such a compound's gap is typically 0.6 to 1.1 eV too narrow, and can close.", "With spin–orbit coupling a gap in r²SCAN is usually too narrow, so it needn't be nearer the real one than the gap without."], "caution": "Some of these results are doubtful; see the notes after them.", "values": {"electronic_permittivity": 9.5, "refractive_index": 3.08, "principal_refractive_indices": [3.007, 3.056, 3.179], "birefringence": 0.172, "reflectance_below_the_gap": 0.26, "electronic_polarisability_Å3_per_formula_unit": 24.9, "electronic_permittivity_tensor": [[10.1, 0, 0], [0, 9.34, 0], [0, 0, 9.04]], "born_charges_e": [{"site": "Pb", "mean": 4.42, "tensor": [[4.96, 0, 0], [0, 4.57, 0], [0, 0, 3.72]]}, {"site": "Lu", "mean": 3.96, "tensor": [[4.22, 0, 0], [0, 3.28, -0.53], [0, 0.83, 4.39]]}, {"site": "Cu", "mean": 0.73, "tensor": [[0.82, 0, 0], [0, 0.9, 0], [0, 0, 0.46]]}, {"site": "Se1", "mean": -3.01, "tensor": [[-2.83, 0, 0], [0, -3.0, 0], [0, 0, -3.18]]}, {"site": "Se2", "mean": -3.05, "tensor": [[-3.59, 0, 0], [0, -2.87, 0.36], [0, 0.97, -2.7]]}]}, "structure": {"cell": {"a": 4.012, "b": 13.524, "c": 10.418}, "sites": [["Pb", "4c", 0, 0.2432, 0.25], ["Lu", "4a", 0, 0, 0], ["Cu", "4c", 0, 0.5311, 0.25], ["Se", "4c", 0, 0.922, 0.25], ["Se", "8f", 0, 0.362, 0.5622]], "relaxed_in": "r²SCAN", "starting_structure": "a calculated one from the Materials Project"}, "ground_state": {"method": "r²SCAN", "program": "dft", "energy_above_hull_meV_per_atom": 0, "magnetic_order": "none"}, "notes_on_the_results": {"notes": ["Those differ slightly, which adds to the error of any difference between the runs, and can by itself fail a check.", "The field's first k-mesh was too coarse, so HSE06's response is from a finer one.", "Where the gap without exact exchange is narrow or closed, as it is here, HSE06's electronic permittivity can be far off. In our test on PbS, as HSE06 relaxed it, it was 24% too low."]}, "run_times": {"this_property": ["HSE06 single point (12 atoms, 20 k-points): 17 s on 16 vCPUs (AMD EPYC).", "HSE06 DFPT permittivity and Born charges with their ground state (12 atoms, 20 k-points): 17 min on 16 vCPUs (AMD EPYC).", "r²SCAN DFPT permittivity and Born charges with their ground state (12 atoms, 20 k-points): 7.5 min on 4 vCPUs (AMD EPYC).", "r²SCAN DFPT permittivity and Born charges with their ground state (12 atoms, 81 k-points, further k-points of its own for the field's response): 77 s on 16 vCPUs (AMD EPYC).", "HSE06 DFPT permittivity and Born charges with their ground state (12 atoms, 96 k-points, further k-points of its own for the field's response): 9.6 min on 32 vCPUs (AMD EPYC).", "Together these used 11 vCPU-hours."]}}